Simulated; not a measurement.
{"formula": "SrGa2S4", "space_group": "Cccm", "property": "electronic permittivity and Born charges", "method": {"name": "HSE06 perturbation theory, with the ions held, on the structure from r²SCAN", "program": "dft", "known_error": "In our tests of HSE06 on 19 crystals without moments, the electronic permittivity was typically 2% from the measured one, and at worst 35% too low."}, "notes": ["The indices and the reflectance, at normal incidence, hold well below the gap and above the vibrations, and the polarisability is by Clausius and Mossotti's relation. A single permittivity is a mean over directions, and the single index and the reflectance follow from the mean electronic permittivity. The principal indices are listed lowest first, and the birefringence is their spread.", "Tensors have x along a and y in the plane of a and b, and a Born tensor is that of the atom at its site's listed position, with a row for each direction of the field. An element's sites are numbered in the structure's order.", "The structure's stability wasn't tested in HSE06.", "The remaining notes are on the crystal's structure and ground state.", "A real form can lie above another if it is made at high pressure or temperature. DFT can also misrank two forms, as r²SCAN puts rutile above anatase, and hcp Co above bcc.", "The gap in r²SCAN is typically 20 to 30% too narrow, by our tests."], "caution": "The crystal's structure or ground state is in some doubt; see the notes after the results.", "values": {"electronic_permittivity": 4.64, "refractive_index": 2.15, "principal_refractive_indices": [2.078, 2.08, 2.298], "birefringence": 0.22, "reflectance_below_the_gap": 0.134, "electronic_polarisability_Å3_per_formula_unit": 21.9, "electronic_permittivity_tensor": [[5.28, 0, 0], [0, 4.33, 0], [0, 0, 4.32]], "born_charges_e": [{"site": "Sr", "mean": 2.58, "tensor": [[1.98, 0, 0], [0, 2.86, 0], [0, 0, 2.91]]}, {"site": "Ga", "mean": 2.53, "tensor": [[3.53, -0.2, 0], [0, 2.04, 0], [0, 0, 2.0]]}, {"site": "S1", "mean": -1.9, "tensor": [[-2.26, -0.27, 0], [-0.28, -1.43, 0], [0, 0, -2.01]]}, {"site": "S2", "mean": -1.92, "tensor": [[-2.26, 0.17, 0], [0.22, -2.04, 0], [0, 0, -1.45]]}]}, "structure": {"cell": {"a": 6.023, "b": 10.508, "c": 10.562}, "sites": [["Sr", "4a", 0, 0, 0.25], ["Ga", "8l", 0.0012, 0.2629, 0], ["S", "8k", 0.25, 0.25, 0.1636], ["S", "8l", 0.2318, 0.9133, 0]], "relaxed_in": "r²SCAN", "starting_structure": "a calculated one from the Materials Project"}, "ground_state": {"method": "r²SCAN", "program": "dft", "energy_above_hull_meV_per_atom": 14, "magnetic_order": "none"}, "notes_on_the_results": {"notes": ["The remaining notes are on the crystal's structure and ground state.", "The crystal lies 14 meV per atom above another structure of this formula, one from the Materials Project in space group Fddd."]}, "run_times": {"this_property": ["HSE06 single point (14 atoms, 12 k-points): 12 s on 16 vCPUs (AMD EPYC).", "HSE06 DFPT permittivity and Born charges with their ground state (14 atoms, 12 k-points, further k-points of its own for the field's response): 63 s on 16 vCPUs (AMD EPYC).", "Together these used 20 vCPU-minutes."]}}